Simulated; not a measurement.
{"formula": "SrS3", "space_group": "P-42_1m", "property": "effective masses", "method": {"name": "r²SCAN without spin–orbit coupling or phonons, as the bare bands' conductivity masses, averaged over each edge's carriers at 300 K", "program": "The DFT code and BoltzTraP2 26.3.1", "known_error": "In our tests against HSE06 with spin–orbit coupling, r²SCAN's mean masses were 8% off for the electrons of 12 semiconductors and 13% off for the holes of nine, which were mostly too light."}, "notes": ["A carrier's mass is the harmonic mean over directions.", "The distance to the next band is the least at one k-point, among the states within 0.1 eV of the edge.", "The remaining notes are on the crystal's structure and ground state.", "The gap in r²SCAN is typically 20 to 30% too narrow, by our tests."], "caution": "The crystal's structure or ground state is in some doubt; see the notes after the results.", "structure": {"cell": {"a": 6.752, "c": 3.96}, "sites": [["Sr", "2a", 0, 0, 0], ["S", "2c", 0, 0.5, 0.1937], ["S", "4e", 0.1847, 0.6847, 0.4736]], "relaxed_in": "r²SCAN", "starting_structure": "a calculated one from the Materials Cloud three-dimensional crystals database, as copied in the data set Massive Atomic Diversity"}, "values": {"electron_mass_mₑ": 0.89, "electron_masses_by_direction_mₑ": {"in the ab plane": 0.65, "along c": 3.5}, "electron_density_of_states_mass_mₑ": 1.2, "effective_density_of_conduction_states_at_300_K_per_cm3": 3.2e+19, "conduction_bottom_at": "Γ", "distance_to_the_next_conduction_band_eV": 0.09, "hole_mass_mₑ": 2.4, "hole_masses_by_direction_mₑ": {"in the ab plane": 2.2, "along c": 2.8}, "hole_density_of_states_mass_mₑ": 4.7, "effective_density_of_valence_states_at_300_K_per_cm3": 2.6e+20, "valence_top_at": "Γ", "distance_to_the_next_valence_band_eV": 0.0}, "ground_state": {"method": "r²SCAN", "program": "dft", "energy_above_hull_meV_per_atom": 40, "magnetic_order": "none"}, "notes_on_the_results": {"notes": ["The remaining notes are on the crystal's structure and ground state.", "Another structure of this formula, one from the Materials Project in space group Aea2, lies 7 meV per atom below the crystal."]}, "run_times": {"this_property": ["r²SCAN single point with band energies, 2 runs (8 atoms, 48 k-points): 7 s (bands at 42 k-points) and 11 s (bands at 68 k-points) on 4 vCPUs (AMD EPYC).", "r²SCAN single point with band energies, 4 runs (8 atoms, 48 k-points): from 8 s (bands at 199 k-points) to 10 s (bands at 320 k-points) on 16 vCPUs (AMD EPYC), summing to 36 s.", "BoltzTraP2, band interpolation and Boltzmann transport (8 atoms, 4 bands, 523 irreducible k-points): 20 s on 4 vCPUs (AMD EPYC).", "Together these used 12 vCPU-minutes."]}}